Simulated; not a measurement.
{"material": "amorphous Al₁O₁.₀₉N₀.₂₇ on monolayer WSe₂", "family": "amorphous insulators on monolayer channels", "design": {"channel": "WSe2", "host": "Al", "guest": null, "share": 0.3, "nitrogen": 0.2}, "what": "one periodic stack of amorphous Al₁O₁.₀₉N₀.₂₇ and monolayer WSe₂, with two interfaces", "formula": "Al64W12H8N18O73Se24", "method": "A stack is periodic, with one perfect trigonal prismatic sheet of 12 formula units between the two faces of a film of the insulator. The film was melted and quenched alone by the learned potential PET-MAD, with every mass set to 25 u, and four hydrogens on each face, which extra anions balance (two H₂O in an oxide). Restraints kept it within 21 Å, the anions apart, and each hydrogen on an anion near its face. That potential, with D3's dispersion, laid the sheet on the film and set the stack's height. Then r²SCAN+rVV10 relaxed its atoms for up to about eight steps at Γ, and r²SCAN at one other k-point lined up the sheet and the film's middle by the potentials at their atoms. The insulator's edges are medians over 6 cells of the glass alone, which PET-MAD quenched and r²SCAN relaxed. They are from PBE0 with 1/ε∞ of exact exchange, in one snapshot of PET-MAD's zero-point and 300 K vibrations. The sheet is cut from the 2H crystal, as r²SCAN+rVV10 relaxes that. Its edges are the free sheet's in HSE06, each moved as spin–orbit coupling moves r²SCAN's. The code is our DFT code, but for the crystal, the spin–orbit shifts and the glass's ε∞, which are VASP's.", "check_against_measurements": {"summary": "This method failed its check, against 20 barriers for holes by photoemission on MoS₂ and WS₂ of one or more layers. A change of insulator was 1.31 eV off (root mean square), where 0.5 was allowed and predicting no change gives 1.28. The values were 1.0 eV off, and the worst, one each of TiO₂ and ZnO, 2.5 eV. Three changes of channel on silica were 0.95 eV off, against 0.57. Six conduction edges by internal photoemission were from 0.4 eV too low to 1.4 eV too high. These figures are from before hydrogen was tethered to the anions in the melt. The channel's gap, which the barrier for electrons subtracts, is unchecked, as are the density, the permittivity and the bonds.", "properties": {}}, "caveats": ["The barriers rest on the dipoles of the film's faces, which the potential and the assumed amount of hydrogen set, and the standard errors leave that out. The potential feels no long-range field, and nothing keeps a film unpolarised. So a stack's barriers are for the film's middle, between faces whose own can differ by 2 eV. An insulator that is grown on a sheet may meet it quite differently, and its screening of the sheet's gap isn't included.", "A stack has a gap if r²SCAN gives it over 0.3 eV at its one k-point. The others are averaged in, and the mean is unsound if they are the majority.", "By our own rule, a cell is partly crystallised if its cations' strongest Bragg peak is over half a perfect crystal's. Glassy ones have 0.15 to 0.4 of it, and some lie between.", "The hybrid's gaps of these glasses can miss those of real films by about 2 eV either way. Silica's is 9.9 eV against a measured 8.9 (Afanas'ev and Stesmans, 2000).", "The quick quench leaves defects in some films, such as molecules of water, or silicon with under four anions."], "this_stack": {"electron_barrier_ev": 0.637, "hole_barrier_ev": 3.531, "r2scan_gap_at_one_k_point_ev": 2.265}, "mean_of_all_stacks": {"electron_barrier_ev": 1.09, "hole_barrier_ev": 3.073, "percent_with_a_gap": 100.0}, "partly_crystallised": false, "strongest_bragg_peak_of_the_cations": 0.219, "closest_pair_across_without_hydrogen": {"atoms": "Se–O", "angstrom": 2.72}, "hydrogens_on_no_anion": 0, "oxygens_with_two_or_more_hydrogens": 0, "quench_ps": 14.4, "structure_from_learned_potential": {"lattice_angstrom": [[11.424, 0.0, 0.0], [-5.712, 9.894, 0.0], [0.0, 0.0, 26.108]], "sites_fractional": [["W", 0.152, 0.6624, 0.0652], ["Se", 0.8149, 0.3269, 0.0037], ["Se", 0.8176, 0.3291, 0.1297], ["W", 0.318, 0.9954, 0.0656], ["Se", 0.9832, 0.6612, 0.0019], ["Se", 0.9838, 0.6622, 0.1276], ["W", 0.1507, 0.1618, 0.0656], ["Se", 0.8169, 0.8287, 0.0017], ["Se", 0.8174, 0.8287, 0.1296], ["W", 0.3179, 0.4955, 0.0655], ["Se", 0.9839, 0.1618, 0.0019], ["Se", 0.9844, 0.1618, 0.1295], ["W", 0.4855, 0.8289, 0.065], ["Se", 0.1504, 0.4947, 0.002], ["Se", 0.1513, 0.4965, 0.1292], ["W", 0.484, 0.3287, 0.0659], ["Se", 0.151, 0.9953, 0.0018], ["Se", 0.1508, 0.9947, 0.129], ["W", 0.6505, 0.6622, 0.0656], ["Se", 0.318, 0.3287, 0.0021], ["Se", 0.3169, 0.3286, 0.1293], ["W", 0.8173, 0.9952, 0.0658], ["Se", 0.4847, 0.6615, 0.0013], ["Se", 0.4838, 0.6623, 0.1293], ["W", 0.6494, 0.1608, 0.0666], ["Se", 0.3182, 0.8291, 0.0015], ["Se", 0.319, 0.8285, 0.1284], ["W", 0.8151, 0.4945, 0.0656], ["Se", 0.4848, 0.1623, 0.0022], ["Se", 0.4827, 0.1614, 0.1299], ["W", 0.9834, 0.8295, 0.0653], ["Se", 0.65, 0.4953, 0.0018], ["Se", 0.6503, 0.4958, 0.1296], ["W", 0.984, 0.3281, 0.0661], ["Se", 0.652, 0.9967, 0.0019], ["Se", 0.6502, 0.9942, 0.1299], ["O", 0.9272, 0.501, 0.4877], ["Al", 0.3239, 0.891, 0.7796], ["Al", 0.5141, 0.8128, 0.5169], ["Al", 0.2213, 0.4942, 0.5257], ["Al", 0.1673, 0.88, 0.4102], ["O", 0.6128, 0.1703, 0.5069], ["O", 0.2838, 0.4285, 0.3964], ["Al", 0.2953, 0.4761, 0.3297], ["O", 0.0974, 0.3698, 0.6489], ["O", 0.3529, 0.18, 0.6738], ["Al", 0.5281, 0.5812, 0.5051], ["Al", 0.0679, 0.6106, 0.773], ["O", 0.6911, 0.4365, 0.5072], ["N", 0.0637, 0.5869, 0.7022], ["Al", 0.1808, 0.5223, 0.6831], ["O", 0.3418, 0.9079, 0.7091], ["O", 0.1835, 0.1061, 0.3543], ["Al", 0.6362, 0.6726, 0.3141], ["Al", 0.171, 0.2968, 0.609], ["O", 0.5906, 0.6788, 0.6621], ["Al", 0.667, 0.0874, 0.4581], ["O", 0.104, 0.7191, 0.307], ["Al", 0.7534, 0.2468, 0.7351], ["O", 0.62, 0.4525, 0.8335], ["O", 0.8523, 0.6976, 0.4583], ["N", 0.0142, 0.4698, 0.3841], ["Al", 0.9172, 0.2254, 0.5498], ["O", 0.3676, 0.6729, 0.5419], ["Al", 0.373, 0.4246, 0.7613], ["O", 0.1049, 0.1363, 0.6398], ["O", 0.4595, 0.5948, 0.311], ["Al", 0.5033, 0.0065, 0.6741], ["Al", 0.8902, 0.0712, 0.4411], ["Al", 0.6805, 0.0037, 0.609], ["O", 0.7573, 0.3375, 0.319], ["Al", 0.9173, 0.3234, 0.8388], ["O", 0.0218, 0.2077, 0.4063], ["Al", 0.0827, 0.1788, 0.3463], ["O", 0.8927, 0.5198, 0.2424], ["O", 0.9124, 0.362, 0.9011], ["O", 0.4345, 0.5502, 0.8108], ["Al", 0.4661, 0.0444, 0.542], ["N", 0.6814, 0.5495, 0.295], ["O", 0.7481, 0.9671, 0.7881], ["Al", 0.2537, 0.8501, 0.268], ["O", 0.4797, 0.2626, 0.3403], ["Al", 0.3507, 0.634, 0.7811], ["O", 0.6384, 0.8349, 0.2956], ["N", 0.9054, 0.2141, 0.7318], ["Al", 0.4747, 0.2921, 0.7188], ["O", 0.5889, 0.3426, 0.6065], ["N", 0.2485, 0.4759, 0.7412], ["N", 0.7198, 0.7663, 0.3739], ["Al", 0.1375, 0.6314, 0.3528], ["Al", 0.7675, 0.9381, 0.3403], ["Al", 0.701, 0.271, 0.6102], ["Al", 0.4452, 0.7537, 0.3132], ["Al", 0.1647, 0.1101, 0.6981], ["Al", 0.9766, 0.5787, 0.5492], ["N", 0.0716, 0.9952, 0.5501], ["Al", 0.2765, 0.716, 0.5841], ["O", 0.3528, 0.4673, 0.5029], ["O", 0.51, 0.4615, 0.7171], ["N", 0.0977, 0.796, 0.6364], ["N", 0.2344, 0.182, 0.8732], ["Al", 0.143, 0.8778, 0.5755], ["Al", 0.2001, 0.7605, 0.6775], ["N", 0.6356, 0.614, 0.5588], ["O", 0.1254, 0.5724, 0.5624], ["Al", 0.3393, 0.1068, 0.3435], ["O", 0.1, 0.3189, 0.551], ["Al", 0.3626, 0.3855, 0.4462], ["O", 0.9244, 0.9405, 0.4527], ["Al", 0.8949, 0.524, 0.6661], ["O", 0.2373, 0.9813, 0.7964], ["O", 0.5733, 0.7377, 0.4739], ["Al", 0.6064, 0.5934, 0.8281], ["Al", 0.7744, 0.8353, 0.8111], ["N", 0.1896, 0.7316, 0.4172], ["Al", 0.5915, 0.9443, 0.7698], ["O", 0.1403, 0.4745, 0.4673], ["Al", 0.9314, 0.0907, 0.7762], ["Al", 0.7616, 0.3321, 0.4964], ["N", 0.4886, 0.9329, 0.4794], ["Al", 0.6308, 0.3189, 0.8119], ["O", 0.822, 0.6275, 0.6884], ["Al", 0.6655, 0.6184, 0.708], ["O", 0.263, 0.6109, 0.3256], ["Al", 0.965, 0.0143, 0.602], ["O", 0.5441, 0.4987, 0.4477], ["Al", 0.6884, 0.4961, 0.5699], ["O", 0.4668, 0.7978, 0.3825], ["O", 0.6882, 0.7406, 0.8632], ["Al", 0.9541, 0.801, 0.6652], ["O", 0.8289, 0.3161, 0.5583], ["O", 0.1533, 0.3264, 0.3125], ["Al", 0.6131, 0.8139, 0.4135], ["Al", 0.3216, 0.1498, 0.8247], ["O", 0.486, 0.1714, 0.8382], ["Al", 0.8308, 0.3771, 0.382], ["O", 0.6127, 0.0774, 0.7275], ["Al", 0.2246, 0.0966, 0.5062], ["O", 0.2483, 0.7113, 0.7888], ["Al", 0.4809, 0.7393, 0.678], ["O", 0.158, 0.9422, 0.4691], ["O", 0.3624, 0.2644, 0.7717], ["O", 0.7638, 0.2818, 0.8072], ["Al", 0.1106, 0.3857, 0.4091], ["O", 0.8517, 0.5359, 0.5977], ["O", 0.3072, 0.8807, 0.5669], ["O", 0.0215, 0.8454, 0.3735], ["O", 0.9944, 0.2249, 0.8237], ["O", 0.0623, 0.9334, 0.7132], ["O", 0.2388, 0.9879, 0.2926], ["O", 0.0264, 0.746, 0.5336], ["O", 0.7646, 0.2626, 0.4333], ["Al", 0.6381, 0.4008, 0.3329], ["O", 0.4759, 0.9515, 0.8114], ["N", 0.8103, 0.3327, 0.6678], ["Al", 0.0686, 0.949, 0.3167], ["O", 0.4022, 0.8568, 0.2801], ["Al", 0.066, 0.5693, 0.4464], ["O", 0.0347, 0.4558, 0.7989], ["O", 0.487, 0.768, 0.7464], ["O", 0.3613, 0.1271, 0.5527], ["O", 0.11, 0.1804, 0.7469], ["O", 0.7353, 0.4626, 0.3937], ["O", 0.283, 0.2196, 0.4612], ["O", 0.6196, 0.303, 0.7426], ["O", 0.8374, 0.1254, 0.4952], ["O", 0.5822, 0.9071, 0.6621], ["Al", 0.7123, 0.531, 0.4503], ["Al", 0.0756, 0.3314, 0.7647], ["Al", 0.9211, 0.249, 0.6634], ["Al", 0.8708, 0.8042, 0.4069], ["Al", 0.058, 0.8882, 0.7795], ["N", 0.8678, 0.1192, 0.6079], ["Al", 0.4054, 0.2462, 0.6054], ["Al", 0.6874, 0.7511, 0.6023], ["N", 0.5698, 0.0866, 0.6086], ["O", 0.6326, 0.8628, 0.5688], ["O", 0.9444, 0.0208, 0.3226], ["O", 0.699, 0.6915, 0.769], ["Al", 0.0058, 0.6908, 0.2509], ["O", 0.1498, 0.7854, 0.2144], ["N", 0.3088, 0.684, 0.6516], ["O", 0.9496, 0.9451, 0.8022], ["O", 0.9582, 0.8203, 0.2683], ["Al", 0.3797, 0.8614, 0.4198], ["O", 0.3371, 0.3493, 0.6014], ["O", 0.0146, 0.7232, 0.7875], ["O", 0.3393, 0.9853, 0.389], ["Al", 0.9859, 0.8562, 0.4977], ["N", 0.8547, 0.852, 0.6284], ["N", 0.7296, 0.0015, 0.4047], ["H", 0.6834, 0.5315, 0.2571], ["H", 0.8914, 0.4782, 0.2102], ["H", 0.8158, 0.3913, 0.2902], ["H", 0.9151, 0.8476, 0.2431], ["H", 0.9896, 0.3862, 0.9225], ["H", 0.1491, 0.1859, 0.8672], ["H", 0.4925, 0.0864, 0.8327], ["H", 0.2612, 0.1993, 0.9104]]}, "structure_after_r2scan": {"lattice_angstrom": [[11.424, 0.0, 0.0], [-5.712, 9.894, 0.0], [0.0, 0.0, 26.108]], "sites_fractional": [["W", 0.125, 0.6608, 0.0651], ["Se", 0.788, 0.3247, 0.0027], ["Se", 0.7901, 0.3258, 0.1297], ["W", 0.2909, 0.9924, 0.0652], ["Se", 0.9567, 0.6591, 0.0012], ["Se", 0.9571, 0.6599, 0.1281], ["W", 0.124, 0.159, 0.0656], ["Se", 0.7906, 0.8264, 0.0013], ["Se", 0.7912, 0.8264, 0.1294], ["W", 0.2914, 0.4933, 0.0657], ["Se", 0.9579, 0.1602, 0.0015], ["Se", 0.9576, 0.1594, 0.1296], ["W", 0.4593, 0.8264, 0.0642], ["Se", 0.1246, 0.493, 0.002], ["Se", 0.1244, 0.4944, 0.1295], ["W", 0.4578, 0.3264, 0.0659], ["Se", 0.1242, 0.9929, 0.0013], ["Se", 0.1245, 0.9922, 0.1295], ["W", 0.6242, 0.6592, 0.0653], ["Se", 0.2912, 0.3265, 0.0021], ["Se", 0.2906, 0.3262, 0.1297], ["W", 0.7911, 0.9933, 0.0654], ["Se", 0.458, 0.6582, 0.0009], ["Se", 0.4581, 0.6605, 0.1293], ["W", 0.623, 0.1581, 0.066], ["Se", 0.2915, 0.8267, 0.0007], ["Se", 0.2943, 0.8264, 0.128], ["W", 0.7894, 0.4925, 0.0655], ["Se", 0.4578, 0.1599, 0.0017], ["Se", 0.4563, 0.1584, 0.1298], ["W", 0.9576, 0.8268, 0.0651], ["Se", 0.6236, 0.4924, 0.0013], ["Se", 0.6242, 0.4932, 0.1299], ["W", 0.9571, 0.3261, 0.0658], ["Se", 0.6258, 0.9945, 0.0009], ["Se", 0.6236, 0.9912, 0.1295], ["O", 0.9339, 0.4998, 0.4881], ["Al", 0.3302, 0.8906, 0.7805], ["Al", 0.5202, 0.8145, 0.5165], ["Al", 0.2271, 0.4938, 0.5245], ["Al", 0.1717, 0.8801, 0.4101], ["O", 0.6186, 0.1708, 0.5072], ["O", 0.2965, 0.4328, 0.3969], ["Al", 0.3029, 0.4807, 0.3306], ["O", 0.1049, 0.3711, 0.649], ["O", 0.3596, 0.1815, 0.6736], ["Al", 0.5346, 0.5827, 0.5051], ["Al", 0.0748, 0.6103, 0.7737], ["O", 0.6985, 0.4372, 0.5072], ["N", 0.0701, 0.5861, 0.7026], ["Al", 0.1876, 0.5225, 0.6837], ["O", 0.348, 0.9079, 0.7096], ["O", 0.1905, 0.1115, 0.3513], ["Al", 0.6414, 0.6749, 0.3133], ["Al", 0.1779, 0.2979, 0.6089], ["O", 0.5972, 0.6786, 0.6619], ["Al", 0.6713, 0.0882, 0.4573], ["O", 0.1045, 0.7183, 0.3072], ["Al", 0.7602, 0.2454, 0.7354], ["O", 0.6284, 0.453, 0.8316], ["O", 0.8606, 0.6982, 0.4573], ["N", 0.019, 0.4708, 0.3839], ["Al", 0.9232, 0.226, 0.5498], ["O", 0.3749, 0.6735, 0.5418], ["Al", 0.3793, 0.4237, 0.7622], ["O", 0.1115, 0.138, 0.6402], ["O", 0.4645, 0.5966, 0.3091], ["Al", 0.51, 0.0054, 0.6744], ["Al", 0.8951, 0.0722, 0.4416], ["Al", 0.6869, 0.004, 0.6088], ["O", 0.7622, 0.3378, 0.3187], ["Al", 0.9235, 0.3233, 0.8397], ["O", 0.0286, 0.2084, 0.4079], ["Al", 0.0848, 0.1786, 0.3473], ["O", 0.8949, 0.5145, 0.2431], ["O", 0.9122, 0.3647, 0.9009], ["O", 0.4419, 0.5506, 0.8112], ["Al", 0.4725, 0.0454, 0.5421], ["N", 0.688, 0.5521, 0.2942], ["O", 0.7549, 0.9676, 0.789], ["Al", 0.2531, 0.8472, 0.2662], ["O", 0.4858, 0.2626, 0.3393], ["Al", 0.3583, 0.6346, 0.7819], ["O", 0.6425, 0.8378, 0.2957], ["N", 0.9124, 0.2134, 0.7317], ["Al", 0.4822, 0.2927, 0.7189], ["O", 0.5952, 0.3432, 0.6065], ["N", 0.2556, 0.4761, 0.7418], ["N", 0.725, 0.7686, 0.3735], ["Al", 0.1412, 0.6326, 0.3526], ["Al", 0.7713, 0.9401, 0.3402], ["Al", 0.7074, 0.2716, 0.6104], ["Al", 0.4501, 0.7563, 0.3122], ["Al", 0.1717, 0.1118, 0.6985], ["Al", 0.9831, 0.579, 0.5493], ["N", 0.0778, 0.9953, 0.5505], ["Al", 0.2832, 0.7157, 0.5841], ["O", 0.3598, 0.4672, 0.5032], ["O", 0.5168, 0.4618, 0.7174], ["N", 0.1024, 0.7939, 0.6365], ["N", 0.243, 0.1872, 0.8728], ["Al", 0.1485, 0.8774, 0.5758], ["Al", 0.2058, 0.7605, 0.6781], ["N", 0.6453, 0.6168, 0.5581], ["O", 0.1323, 0.5726, 0.5619], ["Al", 0.3446, 0.107, 0.3419], ["O", 0.1061, 0.3191, 0.5509], ["Al", 0.3711, 0.386, 0.4465], ["O", 0.9266, 0.9396, 0.4535], ["Al", 0.9016, 0.5234, 0.6665], ["O", 0.2447, 0.9819, 0.7967], ["O", 0.5783, 0.7382, 0.4735], ["Al", 0.6143, 0.5937, 0.8284], ["Al", 0.7821, 0.8361, 0.8118], ["N", 0.1944, 0.732, 0.4173], ["Al", 0.5983, 0.9443, 0.7708], ["O", 0.1485, 0.4744, 0.4656], ["Al", 0.9378, 0.0911, 0.7766], ["Al", 0.768, 0.3319, 0.4964], ["N", 0.4936, 0.9341, 0.4789], ["Al", 0.638, 0.3172, 0.812], ["O", 0.8281, 0.6268, 0.6885], ["Al", 0.6722, 0.6188, 0.7082], ["O", 0.2692, 0.614, 0.3272], ["Al", 0.9718, 0.0151, 0.6024], ["O", 0.5518, 0.4999, 0.4482], ["Al", 0.6952, 0.4965, 0.5698], ["O", 0.4729, 0.8008, 0.3818], ["O", 0.6971, 0.7401, 0.8636], ["Al", 0.9607, 0.8014, 0.6658], ["O", 0.8343, 0.3155, 0.5584], ["O", 0.1492, 0.3342, 0.3192], ["Al", 0.618, 0.8149, 0.4133], ["Al", 0.3284, 0.1501, 0.825], ["O", 0.4926, 0.1713, 0.8387], ["Al", 0.8355, 0.3779, 0.3816], ["O", 0.6205, 0.0751, 0.7274], ["Al", 0.2298, 0.0962, 0.5062], ["O", 0.2552, 0.7108, 0.7895], ["Al", 0.4872, 0.7384, 0.6784], ["O", 0.1619, 0.9424, 0.469], ["O", 0.3702, 0.264, 0.7717], ["O", 0.7704, 0.2797, 0.8068], ["Al", 0.1191, 0.3875, 0.4058], ["O", 0.8579, 0.5352, 0.5978], ["O", 0.3134, 0.8807, 0.567], ["O", 0.0282, 0.8509, 0.3734], ["O", 0.0006, 0.2251, 0.824], ["O", 0.07, 0.9349, 0.7132], ["O", 0.2427, 0.9866, 0.2919], ["O", 0.0319, 0.746, 0.5338], ["O", 0.7688, 0.2634, 0.433], ["Al", 0.6441, 0.4025, 0.3321], ["O", 0.4821, 0.9502, 0.8121], ["N", 0.8171, 0.3323, 0.668], ["Al", 0.0741, 0.9508, 0.3155], ["O", 0.402, 0.854, 0.2782], ["Al", 0.0717, 0.5681, 0.4462], ["O", 0.0401, 0.4548, 0.799], ["O", 0.4936, 0.7683, 0.7466], ["O", 0.3674, 0.1281, 0.5529], ["O", 0.1181, 0.1821, 0.7473], ["O", 0.741, 0.464, 0.3932], ["O", 0.2919, 0.22, 0.4615], ["O", 0.6253, 0.2998, 0.7425], ["O", 0.842, 0.126, 0.4956], ["O", 0.5871, 0.9053, 0.6612], ["Al", 0.7197, 0.5318, 0.4502], ["Al", 0.082, 0.3313, 0.7653], ["Al", 0.9285, 0.2496, 0.6637], ["Al", 0.8762, 0.8059, 0.4065], ["Al", 0.0659, 0.8902, 0.7796], ["N", 0.8745, 0.1199, 0.6083], ["Al", 0.4118, 0.2473, 0.6055], ["Al", 0.6941, 0.7521, 0.6023], ["N", 0.576, 0.087, 0.6089], ["O", 0.6407, 0.865, 0.5679], ["O", 0.9478, 0.0232, 0.323], ["O", 0.7059, 0.6933, 0.7689], ["Al", 0.002, 0.6876, 0.2518], ["O", 0.1441, 0.7813, 0.2144], ["N", 0.3146, 0.684, 0.652], ["O", 0.957, 0.9459, 0.8022], ["O", 0.9594, 0.822, 0.2687], ["Al", 0.3843, 0.8624, 0.4193], ["O", 0.3442, 0.3512, 0.6018], ["O", 0.0238, 0.7253, 0.7866], ["O", 0.3431, 0.9856, 0.3883], ["Al", 0.9905, 0.8561, 0.498], ["N", 0.8608, 0.8536, 0.6295], ["N", 0.7348, 0.003, 0.405], ["H", 0.6727, 0.5265, 0.2564], ["H", 0.9123, 0.4757, 0.2133], ["H", 0.82, 0.3913, 0.2894], ["H", 0.9232, 0.8524, 0.2417], ["H", 0.9879, 0.3978, 0.9238], ["H", 0.1548, 0.1865, 0.8678], ["H", 0.4983, 0.0859, 0.8346], ["H", 0.2651, 0.1941, 0.9104]]}, "definitions": "The barrier for holes is the channel's valence edge less the insulator's, and that for electrons is the insulator's conduction edge less the channel's. By our own rule, the glass's valence edge passes over one filled level for every 20 anions, which in oxides usually puts it 0.2 to 0.7 eV under the highest, and with nitrogen can put it further. Its conduction edge passes over up to as many empty levels that are spread over fewer than ten atoms.", "run_times": ["r²SCAN and HSE06 on the channel in our DFT code, 2 runs (3 to 12 atoms): 24 to 45 s each on 16 vCPUs (AMD EPYC, Intel Xeon).", "melt, quench and vibrations of the glass with PET-MAD, 6 runs (130 atoms): 1,934 to 3,005 s each on 4 vCPUs (AMD EPYC).", "r²SCAN relaxation of the glass in our DFT code, 6 runs (130 atoms): 76 to 394 s each on 16 vCPUs (AMD EPYC, Intel Xeon).", "levels of the glass in our DFT code, once with HSE06 and twice with dielectric-dependent PBE0, 6 runs (130 atoms): 138 to 437 s each on 16 vCPUs (AMD EPYC, Intel Xeon).", "melt and quench of the film with PET-MAD, 16 runs (163 atoms): 1,079 to 4,240 s each on 4 vCPUs (AMD EPYC, Intel Xeon).", "relaxation of the sheet on the film with PET-MAD and D3, 16 runs (199 atoms): 601 to 981 s each on 4 vCPUs (AMD EPYC).", "r²SCAN+rVV10 relaxation of the stack in our DFT code, 16 runs (199 atoms): 67 to 233 s each on 16 vCPUs (AMD EPYC, Intel Xeon)."]}